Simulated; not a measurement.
{"formula": "Ba4Ag4Si2Te9", "space_group": "Pbam", "property": "vacancy", "of": {"defect": "Te vacancy", "site": ["Te", "8i", 0.2448, 0.0632, 0.298], "charge": 0}, "method": {"name": "r²SCAN+rVV10 supercell, relaxed in a fixed cell", "program": "dft", "known_error": "In 25 pure metals the vacancy's energy was 0.3 eV from the measured one on average and up to 1.1 eV off, and five vacancies other than O's in compounds with a gap were 0.2 to 1.1 eV too low; no alloy or metallic compound was checked, and of magnetic compounds only two oxides, whose O vacancies were 0.3 and 0.9 eV too high."}, "notes": ["It is in a supercell of 76 atoms that repeats every 13.4 Å.", "In the compound the chemical potential of Te is at most its element's, and wherever it is lower, the vacancy costs less by as much.", "Only the neutral defect was calculated, though in a crystal with a gap a charged one may cost less.", "An element's sites are numbered in the order in which the structure lists them.", "The values leave out spin–orbit coupling.", "The remaining notes are on the crystal's structure and ground state.", "r²SCAN+rVV10 puts Cu's and Ag's filled d levels too high, so such a compound's gap is typically 0.6 to 1.1 eV too narrow, and can close."], "structure": {"cell": {"a": 8.658, "b": 13.598, "c": 10.249}, "sites": [["Ag", "4e", 0, 0, 0.1386], ["Ag", "4g", 0.2333, 0.1212, 0], ["Ba", "8i", 0.1186, 0.3246, 0.2407], ["Si", "4h", 0.078, 0.07, 0.5], ["Te", "2c", 0, 0.5, 0], ["Te", "4g", 0.0835, 0.8129, 0], ["Te", "4h", 0.0979, 0.785, 0.5], ["Te", "8i", 0.2448, 0.0632, 0.298]], "relaxed_in": "r²SCAN+rVV10", "starting_structure": "a calculated one from the Open Quantum Materials Database"}, "values": {"formation_energy_with_its_atom_put_in_its_element_eV": 2.07, "the_same_with_no_atom_moved_eV": 2.77, "element_as": "trigonal Te (space group P3_121)", "change_of_net_moment_muB": 0.0}, "ground_state": {"method": "r²SCAN+rVV10", "program": "dft", "energy_above_hull_meV_per_atom": 0, "magnetic_order": "none"}, "notes_on_the_results": {"notes": ["Of the sites that DFT relaxed, the cheapest is Te4.", "Relaxing moves the nearest atoms: 1 Si by 0.38 Å inwards; 1 Ag by 0.81 Å inwards. The distances that shorten by 0.4 Å or more, to under 3.6 Å, are 1 Ag–Si from 3.88 to 2.56 Å and 1 Ag–Si from 3.88 to 3.46 Å.", "The crystal's gap in r²SCAN+rVV10 is 0.62 eV, and the vacancy leaves no level deep in it, and no free electrons or holes. Its filled levels lie in the valence band or near it, so any electrons that it frees lie that low, which doesn't rule out a deep donor.", "A learned potential (PET-OMat) gave DFT its first guesses, and found no other low minimum by pushing the atoms around this vacancy. From the undistorted crystal, DFT reached the same energy. Also relaxed: Te3, 0.02 eV higher (its largest move is Si's 0.59 Å); Te1 from a pushed guess, 0.06 eV higher (its largest move is Ag's 1.95 Å and its shortest new contact is Ag–Ag at 2.71 Å); Te2 from a pushed guess, 0.45 eV higher (its largest move is Ag's 2.89 Å and its shortest new contact is Ag–Ag at 2.81 Å); Te2 from its first guess, 0.76 eV higher; Te1 from its first guess, 0.79 eV higher."]}, "run_times": {"this_property": ["The learned potential PET-OMat, relaxations of a supercell with a vacancy (75 atoms, 4 defect positions): 2.5 min on 16 vCPUs (AMD EPYC).", "r²SCAN+rVV10 relaxation in a fixed cell, 11 runs (4 k-points): from 32 s (75 atoms, 7 steps) to 89 s (75 atoms, 12 steps) on 16 vCPUs (AMD EPYC), summing to 8.8 min.", "r²SCAN+rVV10 single point, 28 runs: from 19 s (75 atoms, 4 k-points) to 2.1 min (75 atoms, 3×3×3 k-mesh) on 16 vCPUs, summing to 23 min.", "r²SCAN+rVV10 single point (38 atoms, 8 k-points): 25 s on 4 vCPUs (AMD EPYC).", "Together these used 9.2 vCPU-hours.", "Its runs, timed or not, include those on the perfect crystal, but not any shared ones behind its element's energy."]}}